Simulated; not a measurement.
{"formula": "PtP2S6", "space_group": "R3", "property": "band gap", "method": {"name": "HSE06, without phonons or spin–orbit coupling, but for the values that name the coupling", "program": "dft", "known_error": "In our tests on nine compounds of Pd, Pt or Ir without moments, none an oxide, fluoride or chloride, HSE06 missed the measured gap by 0.3 eV on average, either way."}, "notes": ["HSE06's band edges were sought on its k-mesh, at points where the ground state's bands lie at or near their edges, and where its own levels pointed to a narrower gap. So a place that symmetry doesn't fix is usually taken from those bands, and is only rough.", "The change that spin–orbit coupling makes to the gap is from HSE06 made self-consistent with it.", "Coordinates of k are in the reciprocal axes of the conventional cell."], "values": {"band_gap_eV": 2.09, "gap_type": "indirect", "valence_top_at": "near k = (0.67, −0.36, 0.3)", "conduction_bottom_at": "near k = (0.37, −0.21, 0.56)", "least_direct_gap_eV": 2.22, "least_direct_gap_at": "near k = (0.39, −0.22, 1.19)", "band_gap_with_spin_orbit_eV": 2.08, "least_direct_gap_with_spin_orbit_eV": 2.19}, "structure": {"cell": {"a": 5.783, "c": 19.285}, "sites": [["Pt", "3a", 0, 0, 0], ["P", "3a", 0, 0, 0.2767], ["P", "3a", 0, 0, 0.3889], ["S", "9b", 0, 0.3185, 0.0812], ["S", "9b", -0.0016, 0.6808, 0.9187]], "relaxed_in": "r²SCAN+rVV10", "starting_structure": "a guess, made by putting other elements into another crystal's structure, and relaxing or resizing it with learned potentials"}, "ground_state": {"method": "r²SCAN+rVV10", "program": "dft", "energy_above_hull_meV_per_atom": 8, "band_gap_eV": 1.44, "band_gap_with_spin_orbit_eV": 1.42, "magnetic_order": "none"}, "notes_on_the_results": {"notes": ["The remaining notes are on the crystal's structure and ground state.", "An estimate puts this formula's other structure higher. It rests on a stored DFT result in the DFT code's r²SCAN, shifted by a fit to the scale of the DFT code's r²SCAN+rVV10. Only the shift depends on a structure that a learned potential relaxed."]}, "run_times": {"this_property": ["HSE06 single point with band energies, 2 runs (9 atoms): 9 s (25 k-points, bands at 4 k-points) and 29 s (98 k-points, bands at 6 k-points) on 16 vCPUs (AMD EPYC).", "HSE06+SOC single point with band energies (9 atoms, 25 k-points, bands at 4 k-points): 94 s on 16 vCPUs (AMD EPYC).", "Together these used 35 vCPU-minutes."]}}